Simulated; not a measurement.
{"formula": "BaZn(CO3)F2", "space_group": "P6_3/m", "property": "point defect", "of": {"defect": "O vacancy"}, "method": {"name": "r²SCAN supercell at one k-point, searched from several starting structures in PBEsol, corrected for its size, and set against HSE06's band edges", "program": "VASP 6.6.1, with our DFT code for the band edges and the permittivity, and pydefect 0.10.1 for the correction", "known_error": "Seven anion vacancies' levels were 0.6 eV from measured ones on average; formation energies were 0.5 eV off for Schottky and Frenkel pairs, nearly all in halides, and a like calculation of neutral oxygen vacancies was 0.8 eV off."}, "notes": ["Charges from +2 to −2 were calculated, in a supercell of 64 atoms whose images lie 9.7 Å apart. There, at one mean-value k-point, away from Γ, VASP relaxed nine defect structures with PBEsol, and then, with r²SCAN, the best at each charge that the defect held. A relaxation stops, often at its first step in the second functional, once it is predicted to gain under 4 meV more in the first or 8 meV in the second, and that gain is counted. One that runs out of steps may have up to 50 meV left. The size correction (after Kumagai and Oba) uses a static permittivity of 7.8 to 11.6 by axis.", "The remaining notes are on the crystal's structure and ground state.", "The gap in r²SCAN is typically 20 to 30% too narrow, by our tests."], "caution": "Some of these results are doubtful; see the notes after them.", "values": {"host_band_gap_eV": 7.14, "stable_charges": [2, 0, -1, -2], "further_charges_may_be_stable": true, "transition_levels": [{"charges": "+2/0", "above_valence_band_eV": 2.77, "below_conduction_band_eV": 4.37}, {"charges": "0/-1", "above_valence_band_eV": 6.06, "below_conduction_band_eV": 1.09}, {"charges": "-1/-2", "above_valence_band_eV": 6.72, "below_conduction_band_eV": 0.42}], "formation_energy_with_fermi_level_at_valence_band_top_eV": {"+2": -3.5, "+1": -0.48, "0": 2.04, "-1": 8.1, "-2": 14.82}, "formation_energy_with_fermi_level_in_mid_gap_eV": 2.04, "growth_for_these_energies": {"favours_the_defect": "most", "chemical_potentials_from_elements_at_0_K_eV": {"O": -2.38}, "in_equilibrium_with": ["elemental C", "solid BaF₂ from the Materials Project", "solid ZnO from the Materials Project"]}, "opposite_growth": {"chemical_potentials_from_elements_at_0_K_eV": {"O": -1.1}, "in_equilibrium_with": ["O₂ gas at 1000 K and 1 bar"], "adds_to_formation_energy_eV": 1.28}, "unpaired_electrons": {"+2": 0, "0": 0, "-1": 1, "-2": 0}, "capture_of_a_carrier": {"charge_before": 2, "captures": "electron", "zero_phonon_line_eV": 4.13, "relaxation_energy_eV": 3.45, "mean_phonon_energy_meV": 26, "huang_rhys_factor": 131.6, "classical_barrier_to_nonradiative_capture_eV": 0.03, "emission_peak_if_radiative_eV": null, "emission_width_at_300_K_eV": null}}, "structure": {"cell": {"a": 4.853, "c": 9.812}, "sites": [["Ba", "2b", 0, 0, 0], ["Zn", "2c", "1/3", "2/3", 0.25], ["C", "2d", "2/3", "1/3", 0.25], ["O", "6h", 0.3777, 0.1036, 0.25], ["F", "4f", "1/3", "2/3", 0.0456]], "relaxed_in": "r²SCAN", "starting_structure": "a measured one from the Crystallography Open Database"}, "ground_state": {"method": "r²SCAN", "program": "our DFT code", "energy_above_hull_meV_per_atom": 0, "magnetic_order": "none"}, "notes_on_the_results": {"notes": ["Aligned by the mean electrostatic potential, HSE06's valence-band top lies 0.99 eV below r²SCAN's, and its conduction-band bottom 0.40 eV above r²SCAN's, whose gap is 5.76 eV with the supercell's settings. Unless it is said below, a deep level stays put while those edges move, so its depth changes by that edge's shift.", "The level (+2/0) takes more than one electron at once (negative U), and there the charge +1 lies 0.25 eV higher.", "At a charge of +2, its nearest C (at first 1.28 Å away) moves about 0.35 Å outwards. At a charge of 0, its nearest C (at first 1.28 Å away) moves about 0.2 Å inwards. At a charge of −1, with one unpaired electron and 62% of the atoms' spin on one C, its nearest C (at first 1.28 Å away) moves about 0.2 Å inwards. At a charge of −2, its nearest C (at first 1.28 Å away) moves about 0.05 Å outwards.", "At a charge of +2 the defect can capture an electron from the conduction-band bottom, which frees 4.13 eV. The atoms then move, by 5.1 amu^½ Å in mass-weighted distance, and give 3.45 eV to phonons, so the emission peaks at 0.68 eV. Of that relaxation, 0.45 eV is the correction for the cell's size, mostly for the ions' polarisation beyond it. The motion and its forces are only those within the cell. By the forces that set off that motion, the phonons' mean energy is 26 meV, and so the Huang–Rhys factor is 132. That makes the band 0.71 eV wide at half its height in the cold, and 1.04 eV at 300 K. The two states' parabolas cross 0.03 eV up, which is the classical barrier to capture without light. Any error in HSE06's gap passes into these energies. This capture is at the level (+2/+1), 3.02 eV above the valence-band top and 4.13 eV below the conduction-band bottom. That isn't among the levels above, since the state at a charge of +1 misses being stable by 0.25 eV where it comes nearest. In that state, with one unpaired electron and 70% of the atoms' spin on one C and one O, its nearest C (at first 1.28 Å away) moves by under 0.05 Å on average. Stiff modes rule the phonons' mean energy, so the Huang–Rhys factor is a lower bound. By these energies so much of what the capture frees goes to phonons that it would hardly give light, so its peak and width are only for information. The electron is taken from its band's edge, though by this method it first traps itself in this crystal, by 1.49 eV, which would lower the zero-phonon line by as much. In our tests in GaN, this method's emission peaks were 0.15 to 0.9 eV too low.", "With the Fermi level at the conduction-band bottom, F on O's site and a distant vacancy of F together cost 1.0 eV less, so there this vacancy may turn into such a pair.", "F₂ and O₂ are taken as no richer than at 1000 K and 1 bar, and all else is at 0 K. With the Fermi level less than 1.75 eV above the valence-band top its energy is below zero, so it would form until it had pushed the Fermi level back.", "By this method, the last electron at a charge of −1 and −2 is bound hardly more deeply, if at all, than one that traps itself in the perfect crystal, which gains 1.49 eV with its self-interaction avoided. So it may belong or pass to the host, and those charges may not be stable. HSE06 often makes so wide a gap too narrow, by a few tenths of an eV or, in the widest, by over 2 eV, so levels may lie further from one edge or both than is given, and one just inside the true gap may be missed. The edges' error also passes into the formation energies of charged states, and of those with a shallow or localised carrier."]}, "run_times": {"this_property": ["Our DFT code, r²SCAN single point (16 atoms, 75 k-points): 8 s on 4 vCPUs (AMD EPYC).", "Our DFT code, HSE06 single point with band energies (16 atoms, 32 k-points, bands at 1 k-point): 26 s on 16 vCPUs (AMD EPYC).", "Our DFT code, r²SCAN single point with band energies (16 atoms, 108 k-points, bands at 4 k-points): 12 s on 4 vCPUs (AMD EPYC).", "Our DFT code, r²SCAN DFPT Γ-point phonons, permittivity and Born charges with their ground state (16 atoms, 75 k-points, further k-points of its own for the field's response): 21 s on 16 vCPUs (AMD EPYC).", "pydefect, finite-size charge corrections, 14 runs: 2 to 3 s each on 4 vCPUs, summing to 30 s.", "Its runs, timed or not, include those on the perfect crystal, and any on an element, but not those behind its hull of competing phases."]}}